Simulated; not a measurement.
{"formula": "C18H14FN3O2S2", "space_group": "P-1", "property": "electric field gradients and quadrupole couplings", "method": {"name": "r²SCAN+rVV10", "program": "dft", "known_error": "In our tests on 74 crystals, 83 quadrupole couplings of various elements lay typically 10% from the measured ones, and within 25% four times in five, though small ones can be far off."}, "notes": ["The gradients are for atoms at rest. Vzz is the tensor's principal value of largest size. A coupling is the size of eQVzz/h, for the isotope's tabulated quadrupole moment Q (Stone, IAEA, INDC(NDS)-0833, 2021). A site's number counts its element's sites in the structure's order.", "Our tests had no ²H, and no ¹⁴N in a molecule. Where water or a CH₃, NH₃ or NH₄ group turns, a measured coupling is an average, and can be far smaller.", "The remaining notes are on the crystal's structure and ground state.", "In a crystal of molecules, the gap in r²SCAN+rVV10 was typically 35 to 45% narrower than by G₀W₀ in our tests."], "caution": "Some of these results are doubtful; see the notes after them.", "structure": {"cell": {"a": 6.354, "b": 8.448, "c": 16.503, "alpha": 75.74, "beta": 81.62, "gamma": 70.24}, "sites": [["C", "2i", -0.0059, 0.2428, 0.2453], ["C", "2i", 0.0331, 0.0069, 0.6497], ["C", "2i", 0.0223, 0.1509, 0.9149], ["C", "2i", 0.0533, 0.0485, 0.8576], ["C", "2i", 0.1307, 0.6269, 0.8257], ["C", "2i", 0.1457, 0.7895, 0.4667], ["C", "2i", 0.1976, 0.2043, 0.9282], ["C", "2i", 0.234, 0.5335, 0.5815], ["C", "2i", 0.2584, -0.0009, 0.8115], ["C", "2i", 0.2851, 0.6798, 0.5344], ["C", "2i", 0.3082, 0.8712, 0.7563], ["C", "2i", 0.3368, 0.3362, 0.011], ["C", "2i", 0.3684, 0.4221, 0.6442], ["C", "2i", 0.4012, 0.1604, 0.8807], ["C", "2i", 0.3898, 0.3978, 0.3864], ["C", "2i", 0.4286, 0.0591, 0.8226], ["C", "2i", 0.4446, 0.5419, 0.3417], ["C", "2i", 0.4739, 0.7129, 0.5514], ["H", "2i", 0.0393, 0.65, 0.8853], ["H", "2i", 0.0839, 0.9942, 0.1504], ["H", "2i", 0.0941, 0.5029, 0.5665], ["H", "2i", 0.1351, 0.812, 0.048], ["H", "2i", 0.1414, 0.4989, 0.8192], ["H", "2i", 0.2438, 0.3736, 0.3724], ["H", "2i", 0.269, 0.4085, 0.0601], ["H", "2i", 0.3326, 0.3064, 0.6791], ["H", "2i", 0.4396, 0.8872, 0.7078], ["H", "2i", 0.4086, 0.4146, 0.9588], ["H", "2i", 0.4139, 0.9743, 0.2147], ["H", "2i", 0.4664, 0.2166, 0.0355], ["H", "2i", 0.4634, 0.794, 0.1128], ["H", "2i", 0.4804, 0.1764, 0.4853], ["O", "2i", 0.1531, 0.3012, 0.987], ["O", "2i", 0.1704, 0.2407, 0.2673], ["N", "2i", 0.0372, 0.2329, 0.5489], ["N", "2i", 0.1116, 0.8771, 0.7179], ["N", "2i", 0.1403, 0.1171, 0.6153], ["S", "2i", 0.208, 0.9629, 0.3973], ["S", "2i", 0.4068, 0.6479, 0.8167], ["F", "2i", 0.3069, 0.6544, 0.2836]], "relaxed_in": "r²SCAN+rVV10", "starting_structure": "a measured one from the Crystallography Open Database"}, "values": {"sites": {"C1": {"Vzz_1e21_V_per_m2": 3.21, "asymmetry": 0.78}, "C2": {"Vzz_1e21_V_per_m2": -1.03, "asymmetry": 0.74}, "C3": {"Vzz_1e21_V_per_m2": 2.12, "asymmetry": 0.31}, "C4": {"Vzz_1e21_V_per_m2": 2.7, "asymmetry": 0.14}, "C5": {"Vzz_1e21_V_per_m2": 2.17, "asymmetry": 0.5}, "C6": {"Vzz_1e21_V_per_m2": -2.44, "asymmetry": 0.01}, "C7": {"Vzz_1e21_V_per_m2": -3.51, "asymmetry": 0.16}, "C8": {"Vzz_1e21_V_per_m2": 3.31, "asymmetry": 0.22}, "C9": {"Vzz_1e21_V_per_m2": 1.89, "asymmetry": 0.76}, "C10": {"Vzz_1e21_V_per_m2": -1.73, "asymmetry": 0.98}, "C11": {"Vzz_1e21_V_per_m2": -3.16, "asymmetry": 0.98}, "C12": {"Vzz_1e21_V_per_m2": 4.53, "asymmetry": 0.07}, "C13": {"Vzz_1e21_V_per_m2": 2.34, "asymmetry": 0.22}, "C14": {"Vzz_1e21_V_per_m2": 1.94, "asymmetry": 0.23}, "C15": {"Vzz_1e21_V_per_m2": 2.39, "asymmetry": 0.21}, "C16": {"Vzz_1e21_V_per_m2": 2.8, "asymmetry": 0.05}, "C17": {"Vzz_1e21_V_per_m2": -4.59, "asymmetry": 0.71}, "C18": {"Vzz_1e21_V_per_m2": 2.87, "asymmetry": 0.1}, "H1": {"Vzz_1e21_V_per_m2": 2.66, "asymmetry": 0.03, "isotope": "2H", "quadrupole_coupling_size_MHz": 0.184, "highest_NQR_line_MHz": 0.139}, "H2": {"Vzz_1e21_V_per_m2": 2.89, "asymmetry": 0.08, "isotope": "2H", "quadrupole_coupling_size_MHz": 0.2, "highest_NQR_line_MHz": 0.154}, "H3": {"Vzz_1e21_V_per_m2": 2.82, "asymmetry": 0.05, "isotope": "2H", "quadrupole_coupling_size_MHz": 0.195, "highest_NQR_line_MHz": 0.148}, "H4": {"Vzz_1e21_V_per_m2": 2.91, "asymmetry": 0.07, "isotope": "2H", "quadrupole_coupling_size_MHz": 0.201, "highest_NQR_line_MHz": 0.154}, "H5": {"Vzz_1e21_V_per_m2": 2.72, "asymmetry": 0.03, "isotope": "2H", "quadrupole_coupling_size_MHz": 0.188, "highest_NQR_line_MHz": 0.142}, "H6": {"Vzz_1e21_V_per_m2": 2.88, "asymmetry": 0.06, "isotope": "2H", "quadrupole_coupling_size_MHz": 0.199, "highest_NQR_line_MHz": 0.152}, "H7": {"Vzz_1e21_V_per_m2": 2.79, "asymmetry": 0.1, "isotope": "2H", "quadrupole_coupling_size_MHz": 0.193, "highest_NQR_line_MHz": 0.149}, "H8": {"Vzz_1e21_V_per_m2": 2.85, "asymmetry": 0.06, "isotope": "2H", "quadrupole_coupling_size_MHz": 0.197, "highest_NQR_line_MHz": 0.151}, "H9": {"Vzz_1e21_V_per_m2": 2.65, "asymmetry": 0.06, "isotope": "2H", "quadrupole_coupling_size_MHz": 0.183, "highest_NQR_line_MHz": 0.14}, "H10": {"Vzz_1e21_V_per_m2": 2.68, "asymmetry": 0.09, "isotope": "2H", "quadrupole_coupling_size_MHz": 0.185, "highest_NQR_line_MHz": 0.143}, "H11": {"Vzz_1e21_V_per_m2": 2.86, "asymmetry": 0.07, "isotope": "2H", "quadrupole_coupling_size_MHz": 0.198, "highest_NQR_line_MHz": 0.152}, "H12": {"Vzz_1e21_V_per_m2": 2.66, "asymmetry": 0.08, "isotope": "2H", "quadrupole_coupling_size_MHz": 0.184, "highest_NQR_line_MHz": 0.142}, "H13": {"Vzz_1e21_V_per_m2": 2.93, "asymmetry": 0.09, "isotope": "2H", "quadrupole_coupling_size_MHz": 0.202, "highest_NQR_line_MHz": 0.156}, "H14": {"Vzz_1e21_V_per_m2": 2.85, "asymmetry": 0.08, "isotope": "2H", "quadrupole_coupling_size_MHz": 0.197, "highest_NQR_line_MHz": 0.152}, "O1": {"Vzz_1e21_V_per_m2": 17.2, "asymmetry": 0.73, "isotope": "17O", "quadrupole_coupling_size_MHz": 10.7, "highest_NQR_line_MHz": 2.95}, "O2": {"Vzz_1e21_V_per_m2": -14.0, "asymmetry": 0.17, "isotope": "17O", "quadrupole_coupling_size_MHz": 8.67, "highest_NQR_line_MHz": 2.59}, "N1": {"Vzz_1e21_V_per_m2": -9.15, "asymmetry": 0.45, "Vzz_axis": "at 46° to its shortest bond (to C)", "isotope": "14N", "quadrupole_coupling_size_MHz": 4.52, "highest_NQR_line_MHz": 3.9}, "N2": {"Vzz_1e21_V_per_m2": -8.07, "asymmetry": 0.22, "Vzz_axis": "at 88° to its shortest bond (to C)", "isotope": "14N", "quadrupole_coupling_size_MHz": 3.99, "highest_NQR_line_MHz": 3.21}, "N3": {"Vzz_1e21_V_per_m2": -8.44, "asymmetry": 0.57, "Vzz_axis": "at 47° to its shortest bond (to C)", "isotope": "14N", "quadrupole_coupling_size_MHz": 4.17, "highest_NQR_line_MHz": 3.72}, "S1": {"Vzz_1e21_V_per_m2": 16.0, "asymmetry": 0.7, "isotope": "33S", "quadrupole_coupling_size_MHz": 26.9, "highest_NQR_line_MHz": 14.5}, "S2": {"Vzz_1e21_V_per_m2": -29.8, "asymmetry": 0.54, "isotope": "33S", "quadrupole_coupling_size_MHz": 49.9, "highest_NQR_line_MHz": 26.2}, "F": {"Vzz_1e21_V_per_m2": 27.2, "asymmetry": 0.19}}}, "ground_state": {"method": "r²SCAN+rVV10", "program": "dft", "energy_above_hull_meV_per_atom": 284, "magnetic_order": "none"}, "notes_on_the_results": {"notes": ["By Löwdin's projections, N1's p orbital along the axis of Vzz holds 1.54 electrons, and the two across it 1.11 each on average; N2's p orbital along the axis of Vzz holds 1.55 electrons, and the two across it 1.18 each on average; N3's p orbital along the axis of Vzz holds 1.54 electrons, and the two across it 1.12 each on average. These counts move charge from anions to cations, so they compare only between sites with like neighbours, and to about 0.03 electron. In our tests such counts followed large changes of a gradient, but not always those of about 10%.", "Where the asymmetry is near 1, Vzz's sign and axis say little.", "The remaining notes are on the crystal's structure and ground state.", "Its volume ends 7% smaller than in the measured structure from which it began. The calculation leaves out thermal and zero-point expansion."]}, "run_times": {"this_property": ["r²SCAN+rVV10 single point with electric field gradients (80 atoms, 60 k-points): 74 s on 16 vCPUs (Intel Xeon).", "r²SCAN+rVV10 single point (80 atoms, 60 k-points): 95 s on 16 vCPUs (Intel Xeon).", "Together these used 45 vCPU-minutes."]}}